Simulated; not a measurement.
{"formula": "Nb6FeNi", "space_group": "Pm-3", "property": "magnetic moments under pressure", "method": {"name": "r²SCAN, from cells of slightly less and more volume with the shape and atoms relaxed, at 0 K", "program": "dft", "known_error": "In our tests of r²SCAN on three strongly magnetic metals, the net moment's fall with pressure was within 12% of the measured one in two of them, but three times too small in YFe₂, and in 29 crystals whose d ln m/d ln V was 1 or more, another meta-GGA found no magnetic order in half, and typically differed by a factor of two in the rest."}, "notes": ["The remaining notes are on the crystal's structure and ground state.", "r²SCAN puts the magnetic metals Cr, Fe and Co too low in energy beside many of their compounds, so one that has been made can seem unstable, most of all where that element is among its competing phases.", "r²SCAN can give a metal moments that are too large, or that the real one lacks, and can choose the wrong order."], "values": {"log_moment_slope_with_log_volume": 1.72, "hydrostatic_bulk_modulus_GPa": 181}, "structure": {"cell": {"a": 5.088}, "sites": [["Nb", "6f", 0.2491, 0, 0.5], ["Fe", "1a", 0, 0, 0], ["Ni", "1b", 0.5, 0.5, 0.5]], "relaxed_in": "r²SCAN", "starting_structure": "a guess, made by putting other elements into another crystal's structure, and relaxing or resizing it with learned potentials"}, "ground_state": {"method": "r²SCAN", "program": "dft", "energy_above_hull_meV_per_atom": 56, "magnetic_order": "antiferromagnetic"}, "notes_on_the_results": {"notes": ["With 2% less and more volume (steps of 0.02 in ln V), and the shape and atoms relaxed, in the same magnetic order, the pressure changes by +3.76 and −3.46 GPa, which is a bulk modulus of 181 GPa.", "The integral of the spin density's size, which is 0.40 μB per atom, changes by −3.53% when squeezed and by +3.35% when stretched, so d ln m/d ln V is 1.72."]}, "run_times": {"this_property": ["r²SCAN relaxation in a fixed cell, 3 runs (16 atoms, 7×7×7 k-mesh, spin-polarised, 3 steps): 21 to 33 s each on 16 vCPUs, summing to 83 s."]}}